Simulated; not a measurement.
{"formula": "Mg3IrPd2Sn3", "space_group": "P-62m", "property": "electric field gradients and quadrupole couplings", "method": {"name": "r²SCAN", "program": "our DFT code", "known_error": "These runs use's own PAW data, which differ from the ground state's."}, "notes": ["The gradients are for atoms at rest. Vzz is the tensor's principal value of largest size. A coupling is the size of eQVzz/h, for the isotope's tabulated quadrupole moment Q (Stone, IAEA, INDC(NDS)-0833, 2021).", "Spin–orbit coupling is left out, which can move the gradients at and beside Ir and Sn. In our tests it moved some heavy elements' by next to nothing, and Bi's in Bi₂Se₃ by over half."], "caution": "Some of these results are doubtful; see the notes after them.", "structure": {"cell": {"a": 7.598, "c": 3.319}, "sites": [["Mg", "3f", 0.2757, 0, 0], ["Ir", "1b", 0, 0, 0.5], ["Pd", "2c", "1/3", "2/3", 0], ["Sn", "3g", 0.6291, 0, 0.5]], "relaxed_in": "r²SCAN", "starting_structure": "a calculated one from the Alexandria database"}, "values": {"sites": {"Mg": {"Vzz_1e21_V_per_m2": -1.29, "asymmetry": 0.61, "isotope": "25Mg", "quadrupole_coupling_size_MHz": 6.22, "highest_NQR_line_MHz": 1.76}, "Ir": {"Vzz_1e21_V_per_m2": 15.6, "asymmetry": 0.0, "Vzz_axis": "along c", "isotope": "191Ir", "quadrupole_coupling_size_MHz": 307, "highest_NQR_line_MHz": 154}, "Pd": {"Vzz_1e21_V_per_m2": 0.02}, "Sn": {"Vzz_1e21_V_per_m2": -13.6, "asymmetry": 0.93}}}, "ground_state": {"method": "r²SCAN", "program": "our DFT code", "energy_above_hull_meV_per_atom": 99, "magnetic_order": "none"}, "notes_on_the_results": {"notes": ["By Löwdin's projections in our DFT code, Ir's d orbitals hold 8.56 electrons, and dxy + dx²−y² − (dxz + dyz)/2 − dz² is +0.02, with z along the axis of Vzz. These counts move charge from anions to cations, so they compare only between sites with like neighbours, and to about 0.03 electron. A positive imbalance makes Vzz more positive, but uneven p orbitals, which aren't counted, often outweigh it.", "The gradient at Pd is what is left of large parts that cancel. In our repeats of gradients over 0.3 × 10²¹ V/m² that passed our other checks, our DFT code's and VASP's sizes differed by over a quarter at 3 of 36 sites of Pd.", "The gradient at Ir is less sure than the known error says.", "At Mg, Pd and Sn, a coarser mesh of k-points may change the gradient by up to a quarter, or by 0.04 × 10²¹ V/m² where it is small.", "At Pd the asymmetry comes out as 0.00, and 105Pd's coupling and highest NQR line as 0.342 and 0.103 MHz. Only Vzz is given as a value, and it shows only that the gradient is near zero, since in a metal so small a one may be mostly the k-mesh's noise.", "Where the asymmetry is near 1, Vzz's sign and axis say little."]}, "run_times": {"this_property": ["Our DFT code, r²SCAN single point with electric field gradients (9 atoms, 3,025 k-points): 1.7 min on 4 vCPUs (Intel Xeon).", "Our DFT code, r²SCAN single point with electric field gradients on a coarser k-mesh as a check (9 atoms, 1,539 k-points): 74 s on 4 vCPUs (Intel Xeon).", "Our DFT code, r²SCAN single point (9 atoms, 735 k-points): 37 s on 4 vCPUs (Intel Xeon).", "Together these used 14 vCPU-minutes."]}}